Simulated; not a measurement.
{"formula": "Ni3Sb", "space_group": "Pm-3m", "property": "Mössbauer parameters", "of": {"nucleus": "121Sb"}, "method": {"name": "r²SCAN", "program": "dft", "known_error": "In our tests its isomer shifts missed 16 measured ones by 0.5 mm/s on average, and its quadrupole couplings missed 83 measured ones of various elements, three of them Sb's, by 10% in the median."}, "notes": ["The parameters are for atoms at rest. Velocities are for the γ ray of 37.13 keV.", "The hyperfine field rests on the calculated magnetic order, leaves out its orbital and dipolar parts, and isn't given as a value. At Sb in Pd₂MnSb it was 15% too large (Phys. Rev. C 13, OSTI 7362589).", "The isomer shift is against InSb, from the density at the nucleus by a straight line that is fitted to the measured shifts of 16 sites. In our tests that line put InSb itself at +0.47 mm/s, and not at zero. How well it ranks similar crystals hasn't been tested.", "The values leave out spin–orbit coupling."], "caution": "The crystal's structure or ground state is in some doubt; see the notes after the results.", "structure": {"cell": {"a": 3.693}, "sites": [["Ni", "3c", 0, 0.5, 0.5], ["Sb", "1a", 0, 0, 0]], "relaxed_in": "r²SCAN", "starting_structure": "a calculated one from the Open Quantum Materials Database"}, "values": {"sites": {"Sb": {"isomer_shift_mm_per_s": 3.09, "quadrupole_coupling_mm_per_s": 0, "contact_hyperfine_field_T": null}}}, "ground_state": {"method": "r²SCAN", "program": "dft", "energy_above_hull_meV_per_atom": 40, "magnetic_order": "ferromagnetic", "kind_of_order_is_decided_in_this_method": false}, "notes_on_the_results": {"notes": ["At Sb the calculation gives a contact hyperfine field of +3.1 T, counted as positive along the crystal's net spin moment.", "By Löwdin's projections, Sb's valence shell holds 1.61 s and 3.62 p electrons. These counts move charge from anions to cations, so they compare only between sites with like neighbours, and to about 0.03 electron. In a few test crystals an s electron was worth about −19 mm/s of shift, and a p electron +1.", "The remaining notes are on the crystal's structure and ground state.", "Another structure of this formula, one built by analogy with a form of Pt₃Sb, in space group I4/mmm, lies 19 meV per atom below the crystal.", "Another structure of this formula, a measured one (COD 1537947) in space group Pmmn, lies 12 meV per atom below the crystal.", "The magnetic order is undecided, since the lowest states are too close to rank with confidence. DFT often gives a metal weak moments that the real one lacks, so this one's may not be real."]}, "run_times": {"this_property": ["r²SCAN single point with electric field gradients (4 atoms, 21,296 k-points, spin-polarised): 86 s on 16 vCPUs (Intel Xeon).", "r²SCAN single point with electric field gradients (4 atoms, 8,788 k-points, spin-polarised): 1.9 min on 4 vCPUs (Intel Xeon).", "r²SCAN single point (4 atoms, 4,394 k-points, spin-polarised): 59 s on 4 vCPUs (Intel Xeon).", "Together these used 35 vCPU-minutes."]}}